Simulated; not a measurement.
{"formula": "Nb3Te2", "space_group": "I4/mmm", "property": "one free layer's structure and bands, and the energy to peel it off the crystal", "method": {"name": "r²SCAN+rVV10", "program": "dft", "known_error": "In our tests its exfoliation energies lay within the wide scatter of measurements for three crystals and 35% under the one measurement for a fourth, and of gapless layers only graphene has been compared, whose work function it put 0.3 eV too low."}, "notes": ["The layer's values leave out spin–orbit coupling.", "The shortest contact between the crystal's layers is Te–Te.", "The layer was relaxed with about 14 Å of vacuum between its images, keeping its symmetry, and wasn't tested for distortions or unstable vibrations. Its cell is converged to about 0.3% by its stress, with any steps made between relaxations in fixed cells.", "The space group and the ground state are the bulk crystal's, as are the sizes of the errors in the later notes, though their warnings about the method hold for the layer too."], "values": {"exfoliation_energy_meV_per_Å2": 29.2, "exfoliation_energy_meV_per_atom": 72, "layer_band_gap_eV": 0.0, "layer_states_at_fermi_level_per_eV_per_atom": 0.53, "layer_work_function_eV": 3.9, "layer_magnetic_order": "none", "layer_thickness_between_outermost_nuclei_Å": 5.97, "layer_strain_when_freed_percent": 0.0, "layer_spacing_in_the_crystal_Å": 9.19, "shortest_contact_between_layers_Å": 4.07}, "structure": {"free_layer": {"layer_group_in_its_standard_setting": "p4/mmm", "cell": {"a": 3.503, "b": 3.503, "gamma": 90.0}, "columns": ["element", "x", "y", "height_Å"], "atoms": [["Nb", 0.5, 0.5, -1.505], ["Nb", 0.0, 0.0, 0.0], ["Nb", 0.5, 0.5, 1.505], ["Te", 0.0, 0.0, -2.983], ["Te", 0.0, 0.0, 2.983]], "relaxed_in": "r²SCAN+rVV10"}, "bulk_crystal": {"cell": {"a": 3.503, "c": 18.376}, "sites": [["Nb", "2a", 0, 0, 0], ["Nb", "4e", 0, 0, 0.4179], ["Te", "4e", 0, 0, 0.1623]], "relaxed_in": "r²SCAN+rVV10", "starting_structure": "a calculated one from the Open Quantum Materials Database"}}, "ground_state": {"method": "r²SCAN+rVV10", "program": "dft", "energy_above_hull_meV_per_atom": 0, "magnetic_order": "none"}, "run_times": {"this_property": ["r²SCAN+rVV10 single point, 5 runs (5 atoms): from 9 s (256 k-points, cell with vacuum) to 40 s (2,048 k-points) on 4 vCPUs, summing to 1.8 min.", "r²SCAN+rVV10 single point (5 atoms, 2,048 k-points): 19 s on 16 vCPUs (AMD EPYC).", "r²SCAN+rVV10 relaxation in a fixed cell (5 atoms, 256 k-points, cell with vacuum, 3 steps): 8 s on 16 vCPUs (Intel Xeon).", "r²SCAN+rVV10 single point with band energies (5 atoms, 256 k-points, bands at 120 k-points, cell with vacuum): 8 s on 16 vCPUs (AMD EPYC).", "Together these used 17 vCPU-minutes."]}}